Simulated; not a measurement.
{"formula": "TmAl2", "space_group": "Fd-3m", "property": "plasma frequency and Fermi velocity", "method": {"name": "r²SCAN", "program": "Our DFT code and BoltzTraP2 26.3.1", "known_error": "In our tests on 28 metals, its plasma frequencies missed the measured ones by 13% in the median and were mostly too high, most of all in the magnets Fe and FeSn, at 1.7 and 2.6 times the measured."}, "notes": ["BoltzTraP2 interpolated the bands from 165 irreducible k-points. The sums over the Fermi surface are at 300 K, without spin–orbit coupling. The plasma frequency is Drude's, unscreened. All electrons are taken to have one mean free path λ, which isn't calculated. Correlations that make electrons heavier are left out.", "The remaining notes are on the crystal's structure and ground state.", "Tm is calculated as trivalent, with its 4f electrons held in the core, so their moment and levels are left out. Its PAW file is pslibrary's, regenerated with an added f projector that was set by agreement with VASP."], "caution": "The crystal's structure or ground state is in some doubt; see the notes after the results.", "values": {"plasma_frequency_eV": 4.0, "rms_fermi_velocity_1e5_m_per_s": 4.42, "resistivity_times_mean_free_path_1e-16_ohm_m2": 15.2}, "structure": {"origin_choice": 2, "cell": {"a": 7.756}, "sites": [["Tm", "8a", 0.125, 0.125, 0.125], ["Al", "16d", 0.5, 0.5, 0.5]], "relaxed_in": "r²SCAN", "starting_structure": "a calculated one from the Materials Project"}, "ground_state": {"method": "r²SCAN", "program": "our DFT code", "energy_above_hull_meV_per_atom": 0, "magnetic_order_without_4f_moments": "none"}, "notes_on_the_results": {"notes": ["On their own k-mesh, these sums have 0.61 states per eV and atom at the Fermi level.", "The remaining notes are on the crystal's structure and ground state.", "Learned potentials relaxed some other structures of this formula and put them higher, and DFT didn't calculate them, so one may still be lower."]}, "run_times": {"this_property": ["Our DFT code, r²SCAN single point with band energies, 5 runs (6 atoms, 7×7×7 k-mesh): from 7 s (bands at 35 k-points) to 18 s (bands at 320 k-points) on 4 vCPUs (AMD EPYC), summing to 61 s.", "BoltzTraP2, band interpolation and Boltzmann transport, 3 runs (6 atoms, 5 bands): from 8 s (35 irreducible k-points) to 14 s (165 irreducible k-points) on 4 vCPUs (Intel Xeon), summing to 31 s.", "Together these used 6.1 vCPU-minutes."]}}